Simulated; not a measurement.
{"material": "Pt(111) on PbWO₄(101) (scheelite structure)", "family": "metal films on oxides and halides", "design": {"metal": "Pt(111)", "substrate": "PbWO4(101)"}, "interface": "Pt(111) on PbWO₄(101) (scheelite structure)", "metal_structure": "fcc", "model": "A clean film on a clean face, at 0 K. It is strained to a common cell with at least six of its atoms to a layer, and never to a smaller one or a multiple of that, even where the two lattices match, so it usually meets the face at many different sites. The work of adhesion is the work to part them, or twice the metal's surface energy if that is less. The contact angle follows from it by the Young–Dupré equation.", "method": "r²SCAN+rVV10 with PAW at 450 eV, in the DFT code. The learned potential PET-MAD searched for the face's reconstruction and the film's placing, and DFT relaxed the lowest that it found, with the ceramic's lower half held and the film's outer layers rigid. There is no dipole correction. Each material's crystal and surface energy, and an insulator's band edges, were calculated once beforehand, and aren't among this design's timed runs.", "check_against_measurements": {"summary": "The work of adhesion was compared with published wetting, mostly read at second hand (Harding 1970, Ogino 1973, Li 1992, Gladkikh 2015, and others). Nearly all is of liquid drops, whose works were divided by 0.78, the median ratio of the liquids' measured tensions to the calculated surface energies. On 46 pairs, changes were 0.73 J/m² off, against 0.84 for predicting none, but changes of substrate alone were no better than predicting none, and Fe, Co and Ni on silica came out about 1 J/m² too low. So the least change is supported only for a change of metal. A single contact angle, fitted to all pairs, does better, at 0.60. Pairs that reacted in the laboratory were left out, though some are allowed here, such as Ti on MgO. The angle was not scored, and the height and the barrier are unchecked. Three pairs that were found later, on Y₂O₃ and BaTiO₃, were missed by 0.4 to 0.6 J/m², and leave those figures nearly as they are. Only 16 of the listed crystals were compared, so the rest are unchecked, as are films of Sb, Bi and compounds.", "properties": {"work of adhesion": {"bar": "missed, with an error in a change of 0.73 J/m² where at most 0.45 was allowed, and 73% of signs right where 80% were needed", "least_change_taken_as_resolved": "0.8 J/m²"}}, "failed": {"a work of adhesion's change between two substrates": "an error in a change of 0.68 J/m², against a bar of 0.45 and 0.60 for predicting no change"}}, "warnings": ["There is no Hubbard U, and no spin unless the metal is a magnet, so electrons that pass to the oxide's cations are poorly described.", "There is no spin–orbit coupling, which weakens the bonds of metallic bismuth, and lowers the conduction edge of a compound of lead or bismuth."], "work_of_adhesion_J_per_m2": 0.74, "work_to_part_J_per_m2": 0.74, "work_to_part_before_sides_relax_J_per_m2": 0.89, "work_to_part_by_PET_MAD_J_per_m2": 0.34, "given_back_as_sides_relax_J_per_m2": {"film": 0.02, "ceramic": 0.13}, "contact_angle_degrees": 130, "metal_surface_energy_J_per_m2": 2.1, "ceramic_surface_energy_mean_of_both_faces_J_per_m2": 0.5, "first_layer_above_highest_ceramic_atom_angstrom": 2.2, "first_layer_to_nearest_ceramic_atom": {"Pt–Pb": {"least_angstrom": 2.71, "mean_angstrom": 3.5, "film_atoms": 16, "film_atoms_near_the_least": 5, "near_means_within_angstrom": 0.35}, "Pt–O": {"least_angstrom": 2.17, "mean_angstrom": 3.14, "film_atoms": 16, "film_atoms_near_the_least": 3, "near_means_within_angstrom": 0.35}, "Pt–W": {"least_angstrom": 3.61, "mean_angstrom": 4.3, "film_atoms": 16, "film_atoms_near_the_least": 5, "near_means_within_angstrom": 0.35}}, "in_the_top_angstrom_of_a_cell_of_the_bare_face": "3 O and 1 Pb", "area_angstrom2": 107.3, "film_principal_strains": [0.0232, -0.0179], "angle_as_laid_between_film_shortest_in_plane_bond_and_face_shortest_repeat_degrees": 0.0, "k_mesh": [5, 2, 1], "electron_barrier_with_HSE06_edges_eV": 2.65, "ceramic_HSE06_gap_on_its_mesh_eV": 4.36, "barrier_range_over_the_middle_atoms_eV": 0.43, "barrier_definition": "The bulk's HSE06 conduction edge, lined up on the electrostatic potential at the slab's middle atoms, less the slab's r²SCAN+rVV10 Fermi level. The range is the span of those atoms' line-ups. That span is between single sites of a thin, relaxed slab, and isn't the mean's error. In 173 test designs the innermost atoms alone moved the mean by at most about 0.25 eV.", "bulk_HSE06_and_r2SCAN_edges_seconds_on_16_CPUs": 376, "crystals": ["PbWO₄ is indexed in I41/a, with a = 5.452 Å, c = 11.933 Å, as DFT relaxed it. It started from the Crystallography Open Database's entry 9009813, which PET-MAD relaxed first."], "structure_relaxed_by_PET_MAD": {"cell_angstrom": [[2.092, 5.035, 0.0], [-19.218, 5.035, 0.0], [0.0, 0.0, 28.883]], "elements": ["Pb", "Pb", "Pb", "O", "O", "O", "O", "O", "O", "O", "O", "O", "W", "W", "W", "O", "O", "O", "O", "O", "O", "W", "W", "W", "O", "O", "O", "O", "O", "O", "O", "O", "O", "Pb", "Pb", "Pb", "Pb", "Pb", "Pb", "O", "O", "O", "O", "O", "O", "O", "O", "O", "W", "W", "W", "O", "O", "O", "O", "O", "O", "W", "W", "W", "O", "O", "O", "O", "O", "O", "O", "O", "O", "Pb", "Pb", "Pb", "Pt", "Pt", "Pt", "Pt", "Pt", "Pt", "Pt", "Pt", "Pt", "Pt", "Pt", "Pt", "Pt", "Pt", "Pt", "Pt", "Pt", "Pt", "Pt", "Pt", "Pt", "Pt", "Pt", "Pt", "Pt", "Pt", "Pt", "Pt", "Pt", "Pt", "Pt", "Pt", "Pt", "Pt", "Pt", "Pt", "Pt", "Pt", "Pt", "Pt", "Pt", "Pt", "Pt", "Pt", "Pt", "Pt", "Pt", "Pt", "Pt", "Pt", "Pt", "Pt", "Pt", "Pt", "Pt", "Pt", "Pt", "Pt", "Pt", "Pt", "Pt", "Pt", "Pt", "Pt"], "positions_angstrom": [[-4.394, 4.64, 5.634], [-11.497, 4.64, 5.634], [-16.508, 9.675, 5.634], [0.214, 3.898, 5.5], [-6.89, 3.898, 5.5], [-13.993, 3.898, 5.5], [-2.516, 3.131, 6.036], [-9.619, 3.131, 6.036], [-14.631, 8.166, 6.036], [-2.346, 5.927, 6.412], [-9.449, 5.927, 6.412], [-16.553, 5.927, 6.412], [-0.858, 3.158, 6.676], [-7.962, 3.158, 6.676], [-12.973, 8.193, 6.676], [-0.282, 1.444, 6.914], [-5.293, 6.478, 6.914], [-12.396, 6.478, 6.914], [-4.953, 3.486, 7.589], [-12.057, 3.486, 7.589], [-17.068, 8.52, 7.589], [-4.372, 1.792, 7.921], [-9.384, 6.827, 7.921], [-16.487, 6.827, 7.921], [-0.746, 4.036, 8.24], [-7.85, 4.036, 8.24], [-14.953, 4.036, 8.24], [-2.745, 1.899, 8.644], [-7.756, 6.934, 8.644], [-14.86, 6.934, 8.644], [-3.301, 5.908, 9.067], [-10.404, 5.908, 9.067], [-17.508, 5.908, 9.067], [-0.826, 0.343, 9.182], [-5.837, 5.378, 9.182], [-12.941, 5.378, 9.182], [-2.205, 3.837, 10.427], [-9.316, 3.975, 10.423], [-14.299, 8.963, 10.43], [-4.76, 3.291, 10.53], [-11.879, 3.348, 10.555], [-16.87, 8.326, 10.569], [-0.327, 2.217, 10.928], [-7.434, 2.24, 10.89], [-12.404, 7.361, 10.854], [-0.233, 5.039, 11.472], [-7.371, 5.156, 11.554], [-14.385, 5.199, 11.455], [-5.806, 2.342, 11.623], [-10.82, 7.513, 11.715], [-17.922, 7.41, 11.678], [-3.106, 5.708, 11.961], [-9.998, 5.936, 12.028], [-17.267, 5.771, 12.023], [-2.896, 2.513, 12.739], [-9.776, 2.859, 12.622], [-14.762, 7.754, 12.711], [-2.288, 0.854, 13.046], [-7.336, 6.178, 13.017], [-14.048, 6.13, 12.944], [1.325, 3.257, 13.224], [-5.832, 3.196, 13.169], [-10.726, 8.565, 13.161], [-0.618, 1.019, 13.608], [-5.704, 6.122, 13.679], [-12.314, 6.357, 13.301], [-1.194, 5.036, 14.296], [-8.439, 5.715, 14.381], [-14.799, 5.412, 14.404], [-3.931, 4.443, 13.91], [-10.849, 4.574, 14.041], [-15.967, 9.502, 14.021], [-5.136, 1.839, 16.582], [-4.085, 4.34, 16.64], [-6.852, 3.992, 16.596], [-9.646, 3.664, 16.592], [-5.814, 6.537, 16.584], [-8.612, 6.211, 16.481], [-11.47, 5.892, 16.576], [-14.299, 5.547, 16.456], [-17.073, 5.281, 16.617], [-12.526, 3.346, 16.537], [-13.216, 8.048, 16.572], [-16.018, 7.781, 16.567], [-18.77, 7.499, 16.545], [-2.303, 2.174, 16.567], [-17.718, 10.017, 16.582], [-1.228, 4.71, 16.439], [-3.657, 1.155, 18.844], [-2.599, 3.68, 18.857], [-5.408, 3.352, 18.895], [-8.23, 3.024, 18.878], [-4.365, 5.873, 18.89], [-7.181, 5.542, 18.866], [-9.998, 5.204, 18.873], [-12.814, 4.907, 18.812], [-15.575, 4.574, 18.87], [-8.939, 7.695, 18.802], [-11.725, 7.412, 18.872], [-14.524, 7.084, 18.836], [-17.318, 6.806, 18.879], [-20.094, 6.508, 18.877], [-16.27, 9.312, 18.896], [-19.075, 9.031, 18.832], [-2.197, 0.491, 21.116], [-1.15, 3.009, 21.116], [-3.945, 2.694, 21.116], [-6.74, 2.38, 21.116], [-2.899, 5.212, 21.116], [-5.694, 4.897, 21.116], [-8.488, 4.582, 21.116], [-11.283, 4.268, 21.116], [-14.077, 3.953, 21.116], [-7.442, 7.1, 21.116], [-10.237, 6.785, 21.116], [-13.031, 6.47, 21.116], [-15.826, 6.156, 21.116], [-18.62, 5.841, 21.116], [-14.78, 8.673, 21.116], [-17.574, 8.358, 21.116], [-5.225, 1.75, 23.383], [-4.179, 4.268, 23.383], [-6.974, 3.953, 23.383], [-9.768, 3.638, 23.383], [-5.928, 6.47, 23.383], [-8.722, 6.156, 23.383], [-11.517, 5.841, 23.383], [-14.312, 5.526, 23.383], [-17.106, 5.212, 23.383], [-12.563, 3.324, 23.383], [-13.265, 8.044, 23.383], [-16.06, 7.729, 23.383], [-18.854, 7.414, 23.383], [-2.431, 2.065, 23.383], [-17.808, 9.932, 23.383], [-1.385, 4.582, 23.383]]}, "structure_relaxed_by_DFT": {"cell_angstrom": [[2.092, 5.035, 0.0], [-19.218, 5.035, 0.0], [0.0, 0.0, 28.883]], "elements": ["Pb", "Pb", "Pb", "O", "O", "O", "O", "O", "O", "O", "O", "O", "W", "W", "W", "O", "O", "O", "O", "O", "O", "W", "W", "W", "O", "O", "O", "O", "O", "O", "O", "O", "O", "Pb", "Pb", "Pb", "Pb", "Pb", "Pb", "O", "O", "O", "O", "O", "O", "O", "O", "O", "W", "W", "W", "O", "O", "O", "O", "O", "O", "W", "W", "W", "O", "O", "O", "O", "O", "O", "O", "O", "O", "Pb", "Pb", "Pb", "Pt", "Pt", "Pt", "Pt", "Pt", "Pt", "Pt", "Pt", "Pt", "Pt", "Pt", "Pt", "Pt", "Pt", "Pt", "Pt", "Pt", "Pt", "Pt", "Pt", "Pt", "Pt", "Pt", "Pt", "Pt", "Pt", "Pt", "Pt", "Pt", "Pt", "Pt", "Pt", "Pt", "Pt", "Pt", "Pt", "Pt", "Pt", "Pt", "Pt", "Pt", "Pt", "Pt", "Pt", "Pt", "Pt", "Pt", "Pt", "Pt", "Pt", "Pt", "Pt", "Pt", "Pt", "Pt", "Pt", "Pt", "Pt", "Pt", "Pt", "Pt", "Pt", "Pt", "Pt"], "positions_angstrom": [[-4.394, 4.64, 5.634], [-11.497, 4.64, 5.634], [-16.508, 9.675, 5.634], [0.214, 3.898, 5.5], [-6.89, 3.898, 5.5], [-13.993, 3.898, 5.5], [-2.516, 3.131, 6.036], [-9.619, 3.131, 6.036], [-14.631, 8.166, 6.036], [-2.346, 5.927, 6.412], [-9.449, 5.927, 6.412], [-16.553, 5.927, 6.412], [-0.858, 3.158, 6.676], [-7.962, 3.158, 6.676], [-12.973, 8.193, 6.676], [-0.282, 1.444, 6.914], [-5.293, 6.478, 6.914], [-12.396, 6.478, 6.914], [-4.953, 3.486, 7.589], [-12.057, 3.486, 7.589], [-17.068, 8.52, 7.589], [-4.372, 1.792, 7.921], [-9.384, 6.827, 7.921], [-16.487, 6.827, 7.921], [-0.746, 4.036, 8.24], [-7.85, 4.036, 8.24], [-14.953, 4.036, 8.24], [-2.745, 1.899, 8.644], [-7.756, 6.934, 8.644], [-14.86, 6.934, 8.644], [-3.301, 5.908, 9.067], [-10.404, 5.908, 9.067], [-17.508, 5.908, 9.067], [-0.826, 0.343, 9.182], [-5.837, 5.378, 9.182], [-12.941, 5.378, 9.182], [-2.205, 3.841, 10.392], [-9.322, 3.982, 10.424], [-14.302, 8.958, 10.415], [-4.755, 3.29, 10.505], [-11.855, 3.352, 10.524], [-16.881, 8.305, 10.551], [-0.335, 2.218, 10.904], [-7.419, 2.259, 10.919], [-12.395, 7.398, 10.796], [-0.249, 5.06, 11.418], [-7.346, 5.204, 11.533], [-14.408, 5.209, 11.401], [-5.786, 2.364, 11.632], [-10.821, 7.524, 11.675], [-17.932, 7.395, 11.663], [-3.094, 5.721, 11.973], [-10.029, 5.93, 11.978], [-17.274, 5.762, 12.034], [-2.919, 2.503, 12.748], [-9.739, 2.878, 12.65], [-14.795, 7.739, 12.706], [-2.297, 0.84, 13.011], [-7.272, 6.194, 13.014], [-14.075, 6.112, 12.911], [1.288, 3.273, 13.188], [-5.803, 3.259, 13.157], [-10.722, 8.572, 13.115], [-0.624, 1.016, 13.551], [-5.635, 6.136, 13.688], [-12.336, 6.364, 13.222], [-1.198, 4.988, 14.231], [-8.414, 5.67, 14.314], [-14.806, 5.368, 14.352], [-3.86, 4.459, 13.916], [-10.825, 4.639, 14.014], [-15.998, 9.473, 14.033], [-5.144, 1.749, 16.564], [-4.1, 4.254, 16.604], [-6.875, 3.896, 16.587], [-9.702, 3.569, 16.563], [-5.83, 6.438, 16.554], [-8.603, 6.076, 16.487], [-11.454, 5.803, 16.569], [-14.297, 5.478, 16.455], [-17.059, 5.226, 16.586], [-12.496, 3.269, 16.555], [-13.198, 7.984, 16.586], [-16.005, 7.732, 16.528], [-18.768, 7.434, 16.544], [-2.321, 2.1, 16.576], [-17.712, 9.95, 16.566], [-1.236, 4.623, 16.433], [-3.659, 1.154, 18.818], [-2.594, 3.682, 18.815], [-5.412, 3.34, 18.857], [-8.218, 3.014, 18.834], [-4.376, 5.864, 18.845], [-7.183, 5.539, 18.82], [-9.971, 5.217, 18.821], [-12.808, 4.912, 18.79], [-15.567, 4.582, 18.825], [-8.935, 7.724, 18.821], [-11.723, 7.416, 18.835], [-14.53, 7.094, 18.809], [-17.318, 6.808, 18.834], [-20.085, 6.495, 18.834], [-16.267, 9.312, 18.851], [-19.074, 9.025, 18.8], [-2.2, 0.522, 21.061], [-1.153, 3.04, 21.061], [-3.948, 2.725, 21.061], [-6.743, 2.41, 21.061], [-2.902, 5.242, 21.061], [-5.696, 4.928, 21.061], [-8.491, 4.613, 21.061], [-11.286, 4.298, 21.061], [-14.08, 3.984, 21.061], [-7.445, 7.131, 21.061], [-10.239, 6.816, 21.061], [-13.034, 6.501, 21.061], [-15.829, 6.186, 21.061], [-18.623, 5.872, 21.061], [-14.782, 8.704, 21.061], [-17.577, 8.389, 21.061], [-5.228, 1.781, 23.328], [-4.182, 4.298, 23.328], [-6.977, 3.984, 23.328], [-9.771, 3.669, 23.328], [-5.93, 6.501, 23.328], [-8.725, 6.186, 23.328], [-11.52, 5.872, 23.328], [-14.314, 5.557, 23.328], [-17.109, 5.242, 23.328], [-12.566, 3.354, 23.328], [-13.268, 8.075, 23.328], [-16.063, 7.76, 23.328], [-18.857, 7.445, 23.328], [-2.434, 2.096, 23.328], [-17.811, 9.963, 23.328], [-1.387, 4.613, 23.328]]}, "notes_on_the_results": {"warnings": ["The ceramic's top, from which the height is taken, is at its highest O, and 0.28 Å above the bare face's. Of the atoms in its outer 1 Å, 4 of 9 O have risen by 0.16 to 0.28 Å and 1 of 9 O has sunk by 0.30 Å. The rest have kept their heights within 0.1 Å."]}, "run_times": ["search of a film's placings with PET-MAD (136 atoms): 149 s on 16 vCPUs (AMD EPYC).", "r²SCAN+rVV10 relaxation of a slab, 5 runs (64 to 136 atoms): 80 to 416 s each on 16 vCPUs (AMD EPYC).", "r²SCAN+rVV10 levels of a slab (136 atoms): 148 s on 16 vCPUs (AMD EPYC)."]}